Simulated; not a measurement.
{"formula": "NiIn2TiO6", "space_group": "R3", "property": "magnetic ordering temperature, exchange couplings and magnons", "method": {"name": "r²SCAN+U (U = 2.4 eV on Ni and 1.4 eV on Ti) fit to collinear orders' energies, with a classical Monte Carlo", "program": "The DFT code and UppASD 6.0.2", "known_error": "On oxides and fluorides with a U it was mostly too low, and came within a quarter of the measured ordering temperature for 7 of 9 in our first test but only 1 of 11 in a second, where it gave 0.1 to 2 times the measured one, and it was far too high for a ferromagnetic iodide."}, "notes": ["The couplings are from the energies of collinear orders, with the relaxed crystal held. 18 runs were made, in cells of up to 40 atoms. The k-meshes have 24 to 49 points.", "The magnons are from linear spin-wave theory without anisotropy.", "The Curie–Weiss temperature is much rougher than an ordering temperature, and can have the wrong sign where couplings compete.", "A coupling's neighbours are the number of such pairs that an atom of its first site has, on average.", "With the same couplings, quantum spins S would have mean-field and Curie–Weiss temperatures (S + 1)/S times as large as these classical ones.", "With a U the couplings and magnons may still be too strong. Classical spins order too low, which can hide that in the temperature.", "The remaining notes are on the crystal's structure and ground state.", "In our tests on oxides of divalent Mn or Ni, the gap in r²SCAN with a U was mostly too narrow, by up to 1.8 eV.", "r²SCAN+U can choose the wrong magnetic order, or give one to a crystal that really has none."], "structure": {"cell": {"a": 5.286, "c": 14.035}, "sites": [["Ni", "3a", 0, 0, 0], ["In", "3a", 0, 0, 0.2158], ["In", "3a", 0, 0, 0.7115], ["Ti", "3a", 0, 0, 0.4989], ["O", "9b", 0.0052, 0.3776, 0.7682], ["O", "9b", 0.0259, 0.722, 0.5975]], "relaxed_in": "r²SCAN+U (U = 2.4 eV on Ni and 1.4 eV on Ti)", "starting_structure": "a calculated one from the Alexandria database"}, "values": {"neel_temperature_K": 3.9, "mean_field_temperature_K": 4.7, "curie_weiss_temperature_K": -1.6, "model_keeps_the_order": true, "magnon_bandwidth_meV": 1.6, "fastest_magnon_speed_km_per_s": 0.58, "mean_spins_with_what_they_induce_μB": {"Ni": 2.0}, "chief_couplings": [{"pair": "Ni–Ni", "distance_Å": 5.29, "neighbours": 6, "spins": "parallel", "J_meV": 0.08}, {"pair": "Ni–Ni", "distance_Å": 5.59, "neighbours": 6, "spins": "opposed", "J_meV": -0.07}, {"pair": "Ni–Ni", "distance_Å": 7.69, "neighbours": 6, "spins": "opposed", "J_meV": -0.07}, {"pair": "Ni–Ni", "distance_Å": 9.16, "neighbours": 6, "spins": "parallel", "J_meV": -0.01}]}, "ground_state": {"method": "r²SCAN+U", "program": "dft", "energy_above_hull_meV_per_atom": 48, "magnetic_order": "antiferromagnetic"}, "notes_on_the_results": {"notes": ["They are fitted to E = −Σ J e·e over pairs of unit vectors, so a positive J favours parallel spins. There are 6 couplings, out to 9.3 Å, which take in those of longer bonds. Of the couplings, 2 are too small to tell from none, and taken as none. The fit misses the energies by 0.01 meV per spin, where those energies span 0.82 meV per spin.", "All of one atom's couplings add up to: Ni +1.22 meV. In such a sum each counts as positive where it favours this order. In the model, parallel spins lie 0.82 meV per spin above this order, with the structure held.", "In the model this order is stable against every small turn, so no spiral, canting or other order lies lower."]}, "run_times": {"this_property": ["r²SCAN+U single point, 2 runs (20 atoms, 49 k-points, spin-polarised): 17 to 23 s each on 4 vCPUs (AMD EPYC).", "r²SCAN+U single point, 16 runs (spin-polarised): from 13 s (20 atoms, 48 k-points) to 44 s (40 atoms, 24 k-points) on 16 vCPUs (AMD EPYC), summing to 6.4 min.", "UppASD, classical Heisenberg Monte Carlo temperature scan with the model's ground state and spin waves (2 spins and 24 couplings per cell, supercells of some thousands of spins): 20 s on 16 vCPUs (AMD EPYC).", "Together these used 1.8 vCPU-hours."]}}